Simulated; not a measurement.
{"formula": "La8Zn2Ge", "space_group": "C2/m", "property": "relaxed structure and formation energy", "method": {"name": "r²SCAN", "program": "dft", "known_error": "On alloys and other crystals with few anions or none in our tests, it missed measured formation enthalpies by 0.05 eV per atom and volumes by 1.5% on average. Its competing phases and elements may have used any of our builds. Put on one zero, their energies agreed within 0.13 meV per atom in nine of ten, but about one magnetic run in fifty ended in another state."}, "notes": ["The hull is built from a list of measured and predicted phases of these elements, in the same method. Most of those were relaxed by a learned potential and then loosely by DFT, which in a few left the potential's cell as it was.", "The states at the Fermi level are averaged over about 0.1 eV.", "A label such as La1 counts that element's sites, in the structure's order.", "The formation energy is relative to double hcp La, hcp Zn and diamond Ge.", "Our list of phases has no other structure of this formula, so none was compared."], "structure": {"cell": {"a": 19.125, "b": 5.219, "c": 7.371, "beta": 112.45}, "sites": [["La", "4i", 0.0882, 0, 0.462], ["La", "4i", 0.1695, 0, 0.9949], ["La", "4i", 0.3005, 0, 0.6685], ["La", "4i", 0.4848, 0, 0.2244], ["Zn", "4i", 0.3322, 0, 0.2913], ["Ge", "2a", 0, 0, 0]], "relaxed_in": "r²SCAN", "before_relaxation": {"source": "a calculated one from the Alexandria database", "space_group": "C2/m", "cell": {"a": 18.857, "b": 5.176, "c": 7.502, "beta": 112.28}, "sites": [["La", "4i", 0.0888, 0, 0.457], ["La", "4i", 0.1687, 0, 0.9832], ["La", "4i", 0.3009, 0, 0.6844], ["La", "4i", 0.482, 0, 0.2254], ["Zn", "4i", 0.3284, 0, 0.3027], ["Ge", "2a", 0, 0, 0]]}}, "values": {"formation_energy_eV_per_atom": -0.279, "energy_above_hull_meV_per_atom": 63, "cohesive_energy_eV_per_atom": 3.76, "band_gap_eV": 0.0, "states_at_fermi_level_per_eV_per_atom": 0.98, "unenhanced_sommerfeld_coefficient_mJ_per_K2_per_mol_of_atoms": 2.31, "density_g_per_cm3": 6.42, "volume_Å3_per_atom": 30.91, "magnetic_order": "none", "dimensions_of_bonding": 3, "is_polar": false, "nearest_neighbours_Å": {"La–Zn": 3.04, "La–Ge": 3.16}, "neighbours": {"La1": "1 Ge at 3.17 Å, 2 Zn at 3.21 Å and 7 La at 3.34 to 3.75 Å", "La2": "3 Zn (1 at 3.04 and 2 at 3.35 Å), 1 Ge at 3.26 Å and 8 La at 3.49 to 4.08 Å", "La3": "3 Zn (1 at 3.06 and 2 at 3.73 Å) and 8 La at 3.49 to 3.87 Å", "La4": "1 Zn at 3.14 Å, 2 Ge at 3.16 Å and 7 La at 3.34 to 3.88 Å", "Zn": "9 La at 3.04 to 3.73 Å", "Ge": "8 La (4 at 3.16, 2 at 3.17 and 2 at 3.26 Å) [distorted cube]"}, "lowest_mixture_of_other_formulas": [{"formula": "La2Zn", "space_group": "I4/mmm", "share_of_atoms": 0.545, "formation_energy_eV_per_atom": -0.242, "structure_is_by_analogy": true}, {"formula": "La7Ge3", "space_group": "P6_3mc", "share_of_atoms": 0.303, "formation_energy_eV_per_atom": -0.696, "structure_is_from": "Alexandria"}, {"formula": "La", "share_of_atoms": 0.151}], "energy_above_that_mixture_meV_per_atom": 63}, "notes_on_the_results": {"notes": ["DFT reaches this structure both by itself and after a learned potential has taken the relaxation's first steps. No distortion of lower symmetry was looked for, except any that an order of spins or orbitals brings, so the crystal may be unstable against one.", "No lower state came from starting with parallel or opposed spins. The first, coarse run had moments, which died in the relaxation."]}, "run_times": {"relaxation_and_ground_state": ["The learned potential PET-MAD, first guess at the structure, which DFT may not use (11 atoms): 11 s on 4 vCPUs (AMD EPYC).", "r²SCAN single point, 3 runs (11 atoms): from 16 s (96 k-points, light settings) to 61 s (36 k-points, spin-polarised) on 4 vCPUs (AMD EPYC), summing to 2.0 min.", "r²SCAN single point, 18 runs (11 atoms): from 14 s to 26 s (both of those: 96 k-points, spin-polarised, light settings) on 16 vCPUs (AMD EPYC), summing to 5.8 min.", "r²SCAN relaxation, 4 runs (11 atoms, spin-polarised): from 41 s (48 k-points, 6 steps) to 87 s (144 k-points, 9 steps) on 16 vCPUs (AMD EPYC), summing to 4.2 min.", "r²SCAN single point with band energies (11 atoms, 144 k-points, bands at 204 k-points): 26 s on 16 vCPUs (AMD EPYC).", "Together these used 2.9 vCPU-hours."]}}